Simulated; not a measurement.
{"material": "amorphous TeO₂", "defect": "As in place of Te", "method": "These results are calculated by density functional theory, in the hybrid HSE06 unless a key names another functional. The film is modelled by 6 periodic cells, with no surface, which were chosen from 8 for a low energy and a wide gap. First the learned potential PET-MAD-S 1.6 quenched them from the melt at about 50 K/ps, with springs to keep hot anions from pairing. r²SCAN then aged each by keeping whichever of over 100 local disturbances lowered it, and r²SCAN+rVV10 relaxed it to zero stress. Plain r²SCAN then relaxed its atoms once more. Each site is a random Te atom of a cell. The film only relaxes about the defect, and isn't melted or annealed with it, so an impurity that was there during growth may be bonded otherwise. Our plane-wave PAW DFT code relaxed each charge at fixed volume and spin, first in r²SCAN (500 eV) from distorted starts and from the neighbouring charges' structures, and then in HSE06 (450 eV) from the best of those, at Γ. Spin–orbit coupling and zero-point motion are left out. Charged cells have Kumagai and Oba's correction, and vertical levels that of Gake et al., both in our own code, with the film's dielectric constants from perturbation theory in r²SCAN, at Γ in one to three of its cells.", "known_error": "In our tests, mostly on vacancies, H and main-group guests in oxides and nitrides, a site's thermodynamic level in HSE06 moved by 0.05 eV in VASP at the same structures (root mean square), by 0.2 in a cell four times as large, and by 0.2 with 60% more starts, which moved a mean of six sites by 0.1. Most hardly moved, and a few by 1 eV or more. Those starts moved HSE06's vertical levels by 0.4 eV, and formation energies in both HSE06 and r²SCAN by 0.2, apart from two sites in Si₃N₄. Where we compared them, HSE06's gaps of such cells lay from about 1.5 eV under measured ones (SiO₂ and AlN) to about 1 over (Nb₂O₅), so whether a level near an edge is in a real film's gap isn't settled.", "check_against_measurements": "In HSE06, eleven vertical levels in amorphous oxides were 0.9 eV from measured absorption, photoemission and detrapping energies (root mean square), which misses our bar of 0.6, though an absorption also has the attraction that these leave out. The error in a change was 1.2 eV, against 2.1 for predicting none. HSE06's thermodynamic levels in two silicate glasses failed against redox potentials in melts: under 80% of pairs were in order, and changes were worse than predicting none. A melt compensates each charge and these cells don't, and the errors follow the defect's charge, by about 1 eV for each unit.", "definitions": "A level is the Fermi level at which two relaxed charges are equal in energy, whatever barrier lies between them. A vertical level keeps the atoms of its first charge, and has no attraction between electron and hole. Each method's edges are its own highest filled and lowest empty levels of the same cell with nothing added. They can be tail states, and they and the film's own traps can lie on the miscoordinated atoms that a fast quench leaves. U is the level at which a charge gains an electron less that at which it loses one. It is given only at sites where every carrier is on or beside the defect, and the spin on the As changes in both steps with no bond between anions made or broken, so its mean needn't be the difference of the mean levels. A carrier counts as spread if under about half of it lies in a sphere of 15 atoms' volume. So small a cell can't hold a shallow, hydrogen-like state. A state with no unpaired electron is spin-restricted. Each method has its own state of each charge, which is the lowest that it found, except that one with a spread carrier has to be 0.7 eV lower to count, and one with a carrier trapped elsewhere 0.5 eV. Charges that weren't tried can be lower, as the film itself can trap further carriers. A bond is any contact within 0.45 Å of the covalent radii's sum that no third atom bridges at over 80°. Formation energies have the Fermi level at the method's own valence edge, and exchange atoms with black As and trigonal Te. They leave out what the glass itself gained, where undoing the defect shows a gain. If the As held all the change, its formal valence would be the charge plus 4.", "charges_tried": ["+1", "0", "−1"], "sites": 6, "levels": [{"charges": "+1/0", "above_valence_edge_in_hse06_ev": {"mean": 2.46, "standard_deviation": 0.4, "sites": 6}, "below_conduction_edge_in_hse06_ev": {"mean": 1.46, "standard_deviation": 0.41, "sites": 6}, "above_valence_edge_by_site_in_hse06_ev": [2.25, 2.75, 2.73, 1.76, 2.77, 2.5], "above_valence_edge_where_all_carriers_are_on_or_beside_the_defect_in_hse06_ev": {"mean": 2.6, "standard_deviation": 0.22, "sites": 5}, "above_valence_edge_in_r2scan_ev": {"mean": 1.86, "standard_deviation": 0.42, "sites": 6}, "notes_on_hse06": ["At 1 of the 6 sites a carrier lies mainly on the film's atoms beyond the defect's first neighbours at charge +1, in a trap that the film has anyway or that the defect made."]}, {"charges": "0/−1", "above_valence_edge_in_hse06_ev": {"mean": 0.84, "standard_deviation": 0.29, "sites": 6}, "below_conduction_edge_in_hse06_ev": {"mean": 3.09, "standard_deviation": 0.32, "sites": 6}, "above_valence_edge_by_site_in_hse06_ev": [0.6, 1.15, 0.61, 0.52, 1.13, 1.0], "above_valence_edge_in_r2scan_ev": {"mean": 0.39, "standard_deviation": 0.25, "sites": 6}}, {"charges": "+1/−1", "above_valence_edge_in_hse06_ev": {"mean": 1.65, "standard_deviation": 0.32, "sites": 6}, "below_conduction_edge_in_hse06_ev": {"mean": 2.27, "standard_deviation": 0.34, "sites": 6}, "above_valence_edge_by_site_in_hse06_ev": [1.43, 1.95, 1.67, 1.14, 1.95, 1.75], "above_valence_edge_where_all_carriers_are_on_or_beside_the_defect_in_hse06_ev": {"mean": 1.75, "standard_deviation": 0.22, "sites": 5}, "above_valence_edge_in_r2scan_ev": {"mean": 1.12, "standard_deviation": 0.31, "sites": 6}, "notes_on_hse06": ["At 1 of the 6 sites a carrier lies mainly on the film's atoms beyond the defect's first neighbours at charge +1, in a trap that the film has anyway or that the defect made."]}], "vertical_levels": [{"from_charge": "0", "to_charge": "+1", "above_valence_edge_in_hse06_ev": {"mean": 0.1, "standard_deviation": 0.32, "sites": 4}, "below_conduction_edge_in_hse06_ev": {"mean": 3.81, "standard_deviation": 0.32, "sites": 4}, "above_valence_edge_by_site_in_hse06_ev": [null, 0.18, -0.17, null, -0.12, 0.51], "notes_on_hse06": ["At 2 of the 6 sites there is no value, as a carrier lay away from the defect, the orbital nearest the gap wasn't the defect's, the changed state wasn't found on it, or a calculation failed. The mean leaves such sites out.", "At 2 of the 6 sites it lies within the valence band."]}, {"from_charge": "0", "to_charge": "−1", "above_valence_edge_in_hse06_ev": {"mean": 2.48, "standard_deviation": 0.36, "sites": 6}, "below_conduction_edge_in_hse06_ev": {"mean": 1.44, "standard_deviation": 0.37, "sites": 6}, "above_valence_edge_by_site_in_hse06_ev": [2.29, 2.88, 2.42, 1.9, 2.63, 2.75]}, {"from_charge": "−1", "to_charge": "0", "above_valence_edge_in_hse06_ev": {"mean": 0.0, "sites": 1}, "below_conduction_edge_in_hse06_ev": {"mean": 3.87, "sites": 1}, "above_valence_edge_by_site_in_hse06_ev": [null, null, null, null, 0.0, null], "notes_on_hse06": ["At 5 of the 6 sites there is no value, as a carrier lay away from the defect, the orbital nearest the gap wasn't the defect's, the changed state wasn't found on it, or a calculation failed. The mean leaves such sites out."]}], "u_by_charge_in_hse06_ev": {"0": {"mean": -1.7, "standard_deviation": 0.24, "sites": 5}}, "states_in_hse06": [{"charge": "+1", "sites_by_where_its_carriers_lie": {"on or beside the defect": 5, "some trapped elsewhere in the film": 1}, "sites_where_it_is_the_lowest_of_the_charges_tried_somewhere_in_the_gap": 6, "sites_by_unpaired_electrons": {"0": 6}, "sites_with_a_hexavalent_Te": 1, "the_guests_spin_and_bonds_are_of": "the 5 of these sites with no carrier elsewhere", "bonds_of_the_added_As": {"O": {"mean_number": 4.0, "mean_length_angstrom": 1.69}}, "formation_energy_in_r2scan_ev": {"mean": -1.4, "standard_deviation": 0.54, "sites": 6}}, {"charge": "0", "sites_by_where_its_carriers_lie": {"on or beside the defect": 6}, "sites_where_it_is_the_lowest_of_the_charges_tried_somewhere_in_the_gap": 0, "sites_by_unpaired_electrons": {"1": 6}, "sites_by_element_with_most_spin": {"As": 6}, "spin_on_the_added_As_where_the_state_has_unpaired_electrons": {"mean": 0.38, "standard_deviation": 0.02, "sites": 6}, "bonds_of_the_added_As": {"O": {"mean_number": 4.0, "mean_length_angstrom": 1.83}}, "formation_energy_in_r2scan_ev": {"mean": 0.46, "standard_deviation": 0.24, "sites": 6}}, {"charge": "−1", "sites_by_where_its_carriers_lie": {"on or beside the defect": 6}, "sites_where_it_is_the_lowest_of_the_charges_tried_somewhere_in_the_gap": 6, "sites_by_unpaired_electrons": {"0": 6}, "bonds_of_the_added_As": {"O": {"mean_number": 3.2, "mean_length_angstrom": 1.82}}, "formation_energy_in_r2scan_ev": {"mean": 0.85, "standard_deviation": 0.25, "sites": 6}}], "film": {"cells": 6, "atoms_in_a_cell": {"O": 68, "Te": 34}, "atoms_of_all_its_cells_by_number_of_bonds_in_r2scan": {"O": {"1": 22, "2": 363, "3": 23}, "Te": {"3": 36, "4": 129, "5": 39}}, "density_in_r2scan_rvv10_g_per_cm3": 5.56, "static_dielectric_constant_in_r2scan": 26.13, "electronic_dielectric_constant_in_r2scan": 4.64, "gap_in_hse06_ev": 3.92, "gap_in_r2scan_ev": 3.1, "cells_found_to_trap_one_hole_stably_with_nothing_added_in_hse06": "6 of 6", "level_of_that_hole_above_valence_edge_in_hse06_ev": {"mean": 0.71, "standard_deviation": 0.07, "sites": 6}, "cells_found_to_trap_one_electron_stably_with_nothing_added_in_hse06": "6 of 6", "level_of_that_electron_above_valence_edge_in_hse06_ev": {"mean": 3.03, "standard_deviation": 0.13, "sites": 6}}, "run_times": ["a batch of r²SCAN relaxations in our DFT code, 88 runs (102 atoms): 14 to 696 s each on 16 vCPUs (AMD EPYC).", "a batch of HSE06 relaxations in our DFT code, 31 runs (102 atoms): 55 to 419 s each on 16 vCPUs (AMD EPYC).", "a batch of HSE06 single points in our DFT code, 6 runs (102 atoms): 50 to 185 s each on 16 vCPUs (AMD EPYC)."]}